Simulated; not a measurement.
{"formula": "Pd6AlSn", "space_group": "P4/mmm", "property": "Mössbauer parameters", "of": {"nucleus": "119Sn"}, "method": {"name": "r²SCAN", "program": "dft", "known_error": "In our tests its isomer shifts missed 27 measured ones by 0.12 mm/s on average, and its splittings were typically a quarter off, and too large for tin(II)."}, "notes": ["The parameters are for atoms at rest. Velocities are for the γ ray of 23.87 keV. The splitting has the sign of eQVzz, for the excited level's tabulated quadrupole moment Q of −132 mb (Stone, IAEA, INDC(NDS)-0833, 2021).", "The isomer shift is against CaSnO₃ or SnO₂, from the density at the nucleus by a straight line that is fitted to the measured shifts of 27 sites. How well it ranks similar crystals hasn't been tested.", "Spin–orbit coupling is left out, which can move the gradients at and beside Sn. In our tests it moved some heavy elements' by next to nothing, and Bi's in Bi₂Se₃ by over half."], "structure": {"cell": {"a": 3.951, "c": 7.827}, "sites": [["Pd", "1a", 0, 0, 0], ["Pd", "1b", 0, 0, 0.5], ["Pd", "4i", 0, 0.5, 0.2398], ["Al", "1c", 0.5, 0.5, 0], ["Sn", "1d", 0.5, 0.5, 0.5]], "relaxed_in": "r²SCAN", "starting_structure": "a calculated one from the Alexandria database"}, "values": {"sites": {"Sn": {"isomer_shift_mm_per_s": 1.73, "quadrupole_splitting_mm_per_s": -0.14, "Vzz_1e21_V_per_m2": 1.68, "asymmetry": 0, "Vzz_axis": "along c"}}}, "ground_state": {"method": "r²SCAN", "program": "dft", "energy_above_hull_meV_per_atom": 32, "magnetic_order": "none"}, "notes_on_the_results": {"notes": ["By Löwdin's projections, Sn's valence shell holds 1.42 s and 2.47 p electrons, of which the p orbital along the axis of Vzz holds 0.81 electrons, and the two across it 0.83 each on average. These counts move charge from anions to cations, so they compare only between sites with like neighbours, and to about 0.03 electron. In our tests an imbalance of under 0.2 electron followed the gradient poorly. In a few test crystals an s electron was worth about +3.6 mm/s of shift, and a p electron −0.4."]}, "run_times": {"this_property": ["r²SCAN single point with electric field gradients (8 atoms, 3,150 k-points): 14 s on 16 vCPUs (AMD EPYC).", "r²SCAN single point with electric field gradients (8 atoms, 1,536 k-points): 31 s on 4 vCPUs (AMD EPYC).", "r²SCAN single point (8 atoms, 810 k-points): 29 s on 4 vCPUs (AMD EPYC).", "Together these used 7.7 vCPU-minutes."]}}